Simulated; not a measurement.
{"material": "amorphous Mg₀.₇Hf₀.₃O₀.₉₅N₀.₂₄ on Si", "family": "amorphous insulators on silicon, germanium and other cubic channels", "design": {"channel": "Si", "host": "Mg", "guest": "Hf", "share": 0.3, "nitrogen": 0.2}, "what": "one cell of amorphous Mg₀.₇Hf₀.₃O₀.₉₅N₀.₂₄", "formula": "Hf17Mg40N14O53", "method": "Quenched from the melt with the learned potential PET-MAD, which also gave the vibrations, and relaxed with its cell in r²SCAN (our DFT code). The gap with vibrations is from one snapshot, so its difference from the gap at rest is noisy. A gap is at Γ. It passes over one filled level for every 20 anions, and up to as many empty ones that are spread over fewer than ten atoms. The optical permittivity is from r²SCAN in VASP.", "check_against_measurements": {"summary": "This method failed its check, against internal photoemission from one group on 12 channels and photoemission from seven groups on silicon. Between channels, a change in the insulator's conduction edge over the channel's valence edge was 0.68 eV off (root mean square), where 0.5 was allowed and predicting no change gives 0.70. A change of insulator was 0.69 eV off for electrons, against 0.64, and 0.87 for holes, against 0.92. Without silica, both were about twice as far off as predicting no change. Against internal photoemission, the conduction edges of insulators other than silica lay 0.5 eV too low on silicon, on average, and 0.5 eV too high on germanium. Barriers for holes were 0.7 eV too high on average, and Al₂O₃'s and HfO₂'s on silicon 0.9 to 2.3 eV too high. Nine of the alloy channels weren't compared, SiGe among them. The channel's gap, which the barrier for electrons subtracts, is unchecked, as are the density, the permittivity and the bonds.", "properties": {}}, "caveats": ["By our own rule, a cell is partly crystallised if its cations' strongest Bragg peak is over half a perfect crystal's. Glassy ones have 0.15 to 0.4 of it, and some lie between.", "The hybrid's gaps of these glasses can miss those of real films by about 2 eV either way. Silica's is 9.9 eV against a measured 8.9 (Afanas'ev and Stesmans, 2000)."], "quench_ps": 13.8, "partly_crystallised": false, "density_g_cm3": 5.312, "optical_permittivity_zz": 3.724, "gap_ev": {"r2scan": 2.669, "hse06": 3.41, "dielectric_dependent_pbe0": 4.269, "dielectric_dependent_pbe0_with_vibrations": 4.136}, "cations": {"Hf": {"anions_around": 5.765, "median_bond_angstrom": 2.096}, "Mg": {"anions_around": 4.275, "median_bond_angstrom": 2.022}}, "largest_force_left_ev_angstrom": 0.058, "structure_from_learned_potential": {"lattice_angstrom": [[11.615, 0.0, 0.0], [0.0, 11.615, 0.0], [0.0, 0.0, 11.615]], "sites_fractional": [["Mg", 0.7835, 0.3177, 0.7606], ["O", 0.0471, 0.9853, 0.5769], ["N", 0.7361, 0.5855, 0.285], ["O", 0.9896, 0.9667, 0.3157], ["O", 0.4453, 0.3007, 0.2962], ["O", 0.4923, 0.3077, 0.8693], ["O", 0.9304, 0.4004, 0.7763], ["Mg", 0.5459, 0.1665, 0.9658], ["N", 0.0655, 0.38, 0.2245], ["Mg", 0.8589, 0.5409, 0.8535], ["O", 0.488, 0.6677, 0.6454], ["N", 0.6832, 0.6353, 0.5204], ["N", 0.6229, 0.8277, 0.8922], ["N", 0.5392, 0.0542, 0.1348], ["Mg", 0.4165, 0.0325, 0.5192], ["O", 0.1615, 0.7874, 0.3542], ["Mg", 0.9506, 0.1261, 0.5517], ["Mg", 0.8427, 0.943, 0.4037], ["Mg", 0.0342, 0.9439, 0.7583], ["Mg", 0.1143, 0.6166, 0.7963], ["O", 0.4587, 0.0956, 0.8274], ["Mg", 0.3263, 0.2089, 0.3789], ["Mg", 0.554, 0.2888, 0.4232], ["Hf", 0.6786, 0.7463, 0.3758], ["Mg", 0.6373, 0.928, 0.0413], ["Mg", 0.1894, 0.6364, 0.275], ["Hf", 0.5375, 0.9434, 0.2745], ["Mg", 0.3728, 0.4539, 0.3694], ["O", 0.2561, 0.9853, 0.0231], ["Hf", 0.0155, 0.7329, 0.0013], ["Hf", 0.1561, 0.2676, 0.1231], ["Mg", 0.7807, 0.7881, 0.8395], ["Mg", 0.8538, 0.2612, 0.0592], ["O", 0.8743, 0.9109, 0.7899], ["Mg", 0.4927, 0.6183, 0.4856], ["Mg", 0.1599, 0.5913, 0.5447], ["Hf", 0.7558, 0.6752, 0.1242], ["O", 0.3638, 0.9238, 0.2437], ["O", 0.8077, 0.1561, 0.1857], ["O", 0.6351, 0.5628, 0.0674], ["Mg", 0.2106, 0.0304, 0.6048], ["O", 0.2669, 0.5343, 0.8505], ["Hf", 0.5774, 0.443, 0.9405], ["N", 0.0168, 0.571, 0.936], ["Mg", 0.4211, 0.8197, 0.6272], ["O", 0.3594, 0.3806, 0.7091], ["Hf", 0.6557, 0.0672, 0.5313], ["N", 0.8067, 0.1003, 0.4647], ["O", 0.4195, 0.456, 0.0204], ["N", 0.8774, 0.492, 0.4906], ["Mg", 0.455, 0.231, 0.6985], ["Mg", 0.9283, 0.6126, 0.3379], ["O", 0.1577, 0.726, 0.1207], ["Hf", 0.8591, 0.6584, 0.5741], ["Hf", 0.4802, 0.7316, 0.9017], ["O", 0.1807, 0.2702, 0.832], ["O", 0.7017, 0.4546, 0.8142], ["O", 0.3315, 0.549, 0.5202], ["Mg", 0.2355, 0.8191, 0.7751], ["Mg", 0.4333, 0.3356, 0.1363], ["O", 0.0149, 0.6193, 0.6503], ["O", 0.0927, 0.7905, 0.8578], ["Hf", 0.0123, 0.2543, 0.8398], ["Mg", 0.0501, 0.8614, 0.4604], ["O", 0.7016, 0.3248, 0.325], ["O", 0.5842, 0.2215, 0.5775], ["O", 0.2356, 0.6792, 0.6811], ["Mg", 0.2942, 0.839, 0.0998], ["Mg", 0.8409, 0.2195, 0.3468], ["Hf", 0.8189, 0.0695, 0.8235], ["Mg", 0.6379, 0.1883, 0.1998], ["O", 0.3099, 0.9028, 0.5291], ["O", 0.1962, 0.4262, 0.0409], ["O", 0.5221, 0.0793, 0.3933], ["O", 0.5054, 0.568, 0.8314], ["Mg", 0.6354, 0.5965, 0.7073], ["O", 0.791, 0.6577, 0.7388], ["O", 0.6049, 0.3139, 0.0813], ["Hf", 0.004, 0.4735, 0.0794], ["O", 0.1196, 0.4154, 0.5784], ["Mg", 0.0907, 0.0137, 0.0073], ["N", 0.4033, 0.8552, 0.8037], ["O", 0.1968, 0.9814, 0.7623], ["Mg", 0.0851, 0.1087, 0.3074], ["O", 0.8376, 0.4301, 0.0829], ["O", 0.0006, 0.0796, 0.8789], ["O", 0.5321, 0.9477, 0.612], ["Mg", 0.3004, 0.5717, 0.0603], ["O", 0.2448, 0.3516, 0.4076], ["Mg", 0.4738, 0.6688, 0.203], ["O", 0.0077, 0.2228, 0.4142], ["N", 0.4053, 0.7211, 0.0532], ["Hf", 0.0808, 0.3867, 0.3982], ["N", 0.6723, 0.8166, 0.1879], ["O", 0.6988, 0.051, 0.7013], ["Mg", 0.3476, 0.0754, 0.1412], ["Mg", 0.9749, 0.4537, 0.6306], ["O", 0.5367, 0.4574, 0.4453], ["N", 0.4986, 0.753, 0.3637], ["O", 0.9444, 0.6443, 0.1678], ["N", 0.8862, 0.7702, 0.4393], ["O", 0.6735, 0.0495, 0.9233], ["O", 0.8184, 0.2307, 0.9008], ["O", 0.0884, 0.5653, 0.388], ["Mg", 0.0562, 0.832, 0.2267], ["Hf", 0.309, 0.3681, 0.8992], ["O", 0.3241, 0.2359, 0.0481], ["Mg", 0.6987, 0.4326, 0.1764], ["Hf", 0.5615, 0.9626, 0.7873], ["O", 0.3386, 0.5632, 0.2407], ["Hf", 0.7128, 0.4858, 0.4251], ["O", 0.0131, 0.3041, 0.0061], ["N", 0.3184, 0.1642, 0.5576], ["Mg", 0.3228, 0.8297, 0.3798], ["O", 0.2358, 0.1565, 0.2505], ["O", 0.0498, 0.1233, 0.1338], ["Mg", 0.9151, 0.0265, 0.1673], ["Mg", 0.3194, 0.0112, 0.868], ["Hf", 0.3621, 0.5568, 0.6988], ["O", 0.9027, 0.187, 0.7027], ["O", 0.8382, 0.7167, 0.9765], ["Mg", 0.256, 0.3234, 0.5852], ["O", 0.9875, 0.8968, 0.0828], ["O", 0.6747, 0.919, 0.4047]]}, "structure_after_r2scan": {"lattice_angstrom": [[11.765, 0.14, -0.054], [0.14, 11.659, 0.131], [-0.054, 0.131, 11.512]], "sites_fractional": [["Mg", 0.7855, 0.3183, 0.7611], ["O", 0.0469, 0.9837, 0.5769], ["N", 0.7369, 0.586, 0.2824], ["O", 0.9904, 0.9674, 0.3168], ["O", 0.4396, 0.3037, 0.3004], ["O", 0.494, 0.3054, 0.8694], ["O", 0.9288, 0.3989, 0.7769], ["Mg", 0.5446, 0.1626, 0.9652], ["N", 0.0649, 0.3735, 0.2246], ["Mg", 0.8576, 0.5364, 0.8518], ["O", 0.4858, 0.6654, 0.6417], ["N", 0.6832, 0.6327, 0.5191], ["N", 0.623, 0.8269, 0.8965], ["N", 0.54, 0.0572, 0.1327], ["Mg", 0.417, 0.0336, 0.5244], ["O", 0.1634, 0.7882, 0.3599], ["Mg", 0.9454, 0.123, 0.5516], ["Mg", 0.8395, 0.9412, 0.399], ["Mg", 0.0359, 0.9425, 0.7605], ["Mg", 0.1118, 0.6184, 0.7972], ["O", 0.4583, 0.093, 0.8282], ["Mg", 0.3251, 0.2097, 0.382], ["Mg", 0.5558, 0.2934, 0.4201], ["Hf", 0.6746, 0.7468, 0.3731], ["Mg", 0.6419, 0.9281, 0.0431], ["Mg", 0.1894, 0.6388, 0.2777], ["Hf", 0.5333, 0.9454, 0.2741], ["Mg", 0.3692, 0.4529, 0.3724], ["O", 0.2577, 0.9884, 0.0211], ["Hf", 0.0149, 0.7359, 0.003], ["Hf", 0.1572, 0.2682, 0.1226], ["Mg", 0.7814, 0.7912, 0.8389], ["Mg", 0.8648, 0.2605, 0.061], ["O", 0.8776, 0.9127, 0.7935], ["Mg", 0.4914, 0.6173, 0.4825], ["Mg", 0.1572, 0.5896, 0.5435], ["Hf", 0.7533, 0.6764, 0.1205], ["O", 0.3631, 0.9235, 0.2396], ["O", 0.8121, 0.1549, 0.1858], ["O", 0.6422, 0.5631, 0.054], ["Mg", 0.2095, 0.0299, 0.6034], ["O", 0.2656, 0.5343, 0.8506], ["Hf", 0.5759, 0.4406, 0.9384], ["N", 0.01, 0.5751, 0.9348], ["Mg", 0.4262, 0.8204, 0.6273], ["O", 0.3577, 0.3819, 0.7104], ["Hf", 0.654, 0.0649, 0.5294], ["N", 0.8028, 0.097, 0.4621], ["O", 0.4202, 0.454, 0.02], ["N", 0.8786, 0.4906, 0.4896], ["Mg", 0.454, 0.2306, 0.6982], ["Mg", 0.9266, 0.613, 0.3375], ["O", 0.1569, 0.7298, 0.124], ["Hf", 0.8567, 0.6562, 0.5732], ["Hf", 0.4837, 0.7302, 0.9041], ["O", 0.1809, 0.2707, 0.8338], ["O", 0.6989, 0.4529, 0.8099], ["O", 0.3294, 0.5499, 0.5188], ["Mg", 0.2381, 0.8171, 0.7749], ["Mg", 0.4366, 0.332, 0.1374], ["O", 0.0131, 0.6172, 0.6495], ["O", 0.0964, 0.7893, 0.859], ["Hf", 0.0139, 0.2525, 0.8398], ["Mg", 0.0465, 0.8595, 0.4631], ["O", 0.7026, 0.3256, 0.324], ["O", 0.5796, 0.2177, 0.5737], ["O", 0.2322, 0.6794, 0.679], ["Mg", 0.2937, 0.8397, 0.0966], ["Mg", 0.8407, 0.2196, 0.3469], ["Hf", 0.8197, 0.0706, 0.8227], ["Mg", 0.6461, 0.1854, 0.1948], ["O", 0.3132, 0.906, 0.53], ["O", 0.1971, 0.4275, 0.0427], ["O", 0.5159, 0.0753, 0.3934], ["O", 0.5026, 0.5682, 0.8307], ["Mg", 0.6354, 0.5961, 0.7048], ["O", 0.7884, 0.6592, 0.7408], ["O", 0.6057, 0.316, 0.0842], ["Hf", 0.0022, 0.4758, 0.0816], ["O", 0.1191, 0.4145, 0.5804], ["Mg", 0.0943, 0.0163, 0.0069], ["N", 0.405, 0.8537, 0.8037], ["O", 0.1961, 0.9793, 0.7622], ["Mg", 0.0828, 0.1117, 0.3091], ["O", 0.8408, 0.4263, 0.0842], ["O", 0.0026, 0.0797, 0.877], ["O", 0.5354, 0.9444, 0.613], ["Mg", 0.3022, 0.57, 0.0602], ["O", 0.2421, 0.3521, 0.4104], ["Mg", 0.4646, 0.6718, 0.209], ["O", 0.0046, 0.2229, 0.4168], ["N", 0.4037, 0.7197, 0.053], ["Hf", 0.0792, 0.3857, 0.3991], ["N", 0.6706, 0.8154, 0.1877], ["O", 0.6995, 0.0455, 0.7007], ["Mg", 0.3451, 0.0764, 0.1403], ["Mg", 0.9763, 0.4526, 0.6314], ["O", 0.5387, 0.4598, 0.4424], ["N", 0.4967, 0.7558, 0.3639], ["O", 0.9454, 0.6373, 0.1658], ["N", 0.8858, 0.7691, 0.4394], ["O", 0.6758, 0.0493, 0.9228], ["O", 0.8222, 0.228, 0.9039], ["O", 0.0867, 0.5639, 0.3846], ["Mg", 0.0645, 0.8392, 0.2278], ["Hf", 0.3081, 0.3676, 0.9002], ["O", 0.3269, 0.2366, 0.0499], ["Mg", 0.7013, 0.4335, 0.1731], ["Hf", 0.5638, 0.9629, 0.7887], ["O", 0.3367, 0.5662, 0.2435], ["Hf", 0.7149, 0.4859, 0.4242], ["O", 0.0173, 0.3074, 0.0026], ["N", 0.3181, 0.1638, 0.5642], ["Mg", 0.3227, 0.8326, 0.3815], ["O", 0.2342, 0.1546, 0.2541], ["O", 0.0505, 0.1255, 0.1326], ["Mg", 0.9202, 0.0279, 0.1645], ["Mg", 0.3196, 0.0106, 0.8639], ["Hf", 0.3601, 0.5583, 0.6977], ["O", 0.8975, 0.1884, 0.7007], ["O", 0.8412, 0.7373, 0.9848], ["Mg", 0.2531, 0.3207, 0.5912], ["O", 0.9935, 0.9009, 0.0823], ["O", 0.6732, 0.9177, 0.4031]]}, "run_times": ["r²SCAN and HSE06 on the channel's crystal in our DFT code (8 atoms): 26 s on 16 vCPUs (Intel Xeon).", "melt, quench and vibrations of the glass with PET-MAD, 6 runs (124 atoms): 1,098 to 3,305 s each on 4 vCPUs (AMD EPYC, Intel Xeon).", "r²SCAN relaxation of the glass in our DFT code, 6 runs (124 atoms): 151 to 532 s each on 16 vCPUs (AMD EPYC, Intel Xeon).", "levels of the glass in our DFT code, once with HSE06 and twice with dielectric-dependent PBE0, 6 runs (124 atoms): 414 to 1,135 s each on 16 vCPUs (AMD EPYC, Intel Xeon).", "melt and quench of the insulator on the channel with PET-MAD, 10 runs (240 atoms): 863 to 1,317 s each on 16 vCPUs (AMD EPYC, Intel Xeon).", "r²SCAN relaxation of the stack in our DFT code, 10 runs (240 atoms): 145 to 435 s each on 16 vCPUs (AMD EPYC, Intel Xeon)."]}